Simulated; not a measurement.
{"material": "amorphous Sb₁₈As₈Te₄₇Se₂₇", "nominal_atomic_percent": {"As": 8.0, "Sb": 18.0, "Se": 27.0, "Te": 47.0}, "how_its_cells_were_made": "A learned potential (a NEP) cooled 6 melts of about 100 atoms (starting temperature 1200 K) at 0.7 K/ps, under 0.3 GPa, and another, PET-MAD, annealed them. VASP, in r²SCAN+rVV10 without spin, then relaxed each glass's atoms and volume at 0 K. The melts were cooled under a load, which was chosen to bring six trial glasses near their measured densities. So fast a quench leaves more disorder than a real glass has, and the composition may really crystallise or unmix.", "cell": "Number 5 of 6. One cell's values scatter about the glass's.", "atoms_in_the_cell": {"As": 8, "Sb": 18, "Se": 27, "Te": 47}, "structure": {"method": "A learned potential's quench, last relaxed in r²SCAN+rVV10 by our DFT code.", "cubic_cell_side_angstrom": 14.84, "positions_angstrom": {"As": [[7.87, 7.37, 10.91], [13.19, 12.35, 7.88], [10.45, 2.69, 6.2], [4.96, 5.4, 5.82], [13.55, 2.9, 12.92], [11.67, 12.47, 1.02], [14.35, 8.07, 13.39], [12.88, 3.91, 1.66]], "Sb": [[10.08, 0.27, 3.5], [9.74, 4.31, 10.6], [6.18, 1.45, 3.94], [2.76, 7.09, 2.58], [3.45, 13.55, 2.96], [9.34, 13.86, 7.44], [5.44, 6.33, 14.47], [0.18, 0.73, 2.93], [5.4, 9.9, 3.66], [8.56, 5.92, 4.96], [8.35, 9.79, 0.99], [9.84, 10.07, 8.79], [1.08, 0.02, 12.0], [3.2, 14.08, 6.78], [3.79, 9.72, 14.74], [13.02, 5.28, 6.55], [1.65, 3.61, 6.34], [11.16, 11.8, 4.8]], "Se": [[10.11, 7.59, 6.18], [12.48, 10.41, 6.61], [14.21, 3.38, 5.08], [7.89, 5.38, 12.28], [5.66, 8.59, 13.23], [3.49, 11.91, 13.37], [11.71, 3.53, 8.12], [8.97, 6.28, 9.06], [11.05, 4.23, 4.52], [10.53, 4.11, 0.93], [5.35, 11.27, 1.4], [8.19, 14.16, 5.05], [13.77, 4.82, 14.39], [3.05, 0.74, 4.61], [0.52, 5.28, 7.96], [5.28, 0.73, 7.5], [5.65, 14.64, 2.03], [8.44, 2.13, 2.71], [7.59, 10.89, 10.04], [1.66, 14.37, 1.16], [5.4, 7.4, 2.15], [0.75, 1.94, 13.74], [9.51, 13.4, 1.54], [8.92, 11.4, 6.72], [8.18, 9.98, 3.53], [11.98, 13.92, 6.27], [5.2, 12.17, 5.24]], "Te": [[2.63, 5.82, 13.93], [12.38, 13.71, 13.33], [1.79, 12.29, 9.79], [11.31, 12.24, 9.84], [7.26, 2.55, 14.52], [0.09, 10.04, 9.04], [4.52, 4.48, 8.26], [13.32, 0.2, 10.87], [3.38, 2.98, 0.78], [1.27, 3.42, 2.57], [2.14, 2.03, 10.22], [12.77, 7.76, 8.83], [14.4, 6.98, 2.21], [10.8, 6.36, 14.53], [1.04, 0.99, 7.92], [3.67, 8.68, 8.4], [6.52, 13.7, 8.79], [1.47, 9.97, 6.38], [6.44, 7.47, 6.23], [10.95, 8.64, 3.89], [13.34, 10.04, 11.97], [8.55, 11.05, 12.43], [5.29, 11.28, 7.68], [5.73, 3.0, 12.31], [12.75, 1.34, 1.28], [2.29, 9.8, 3.28], [2.55, 6.46, 5.39], [8.99, 0.19, 11.48], [11.27, 9.86, 0.91], [7.98, 3.6, 6.68], [4.76, 0.31, 11.79], [14.58, 12.05, 13.46], [10.03, 8.65, 12.07], [12.64, 6.36, 11.16], [5.28, 3.87, 2.56], [0.04, 9.39, 0.84], [9.87, 2.13, 13.46], [6.91, 13.9, 13.01], [13.7, 8.27, 4.52], [8.18, 2.2, 9.37], [14.55, 4.24, 10.82], [3.72, 10.76, 10.97], [13.46, 12.43, 3.07], [4.78, 6.64, 9.97], [1.87, 7.97, 12.28], [8.47, 6.95, 1.16], [0.68, 12.49, 5.52]]}}, "density": {"method": "The volume that VASP's r²SCAN+rVV10 gave after the learned potential's quench.", "known_error": "It was about 4% under the measured density in 32 chalcogenide glasses and films.", "g_per_cm3": 5.55}, "thermal_conductivity": {"method": "Calculated by the harmonic theory of Allen and Feldman, in r²SCAN+rVV10 without spin, by our plane-wave PAW DFT code. That relaxed the cell's atoms again at its volume, to 0.003 eV/Å, and found its force constants by perturbation theory, at 300 eV and Γ. They were interpolated to 4×4×4 wavevectors. The long-ranged forces of the Born charges are left out in this cell, where the filled and empty levels at that k-point, which may be a defect's, lie within 0.5 eV, and the levels there are smeared by 0.05 eV. A mode's diffusivity sums its couplings to the others by the heat flux, and we gave that sum's delta function a Gaussian's standard deviation of 0.28 meV, which is four spacings of the lower half of the modes. The modes have Bose–Einstein statistics, and the structure is frozen at every temperature. Anharmonicity, the long free paths of sound waves, any electrons' heat and a film's interfaces are left out.", "known_error": "It usually reads low, and it failed its check on changes. For about 35 chalcogenide glasses and films at room temperature, it gave a median of about 0.75 of the measured value, and 0.6 to 1.15 for eight in ten. Most bulk selenides read about 0.7, as did Ge₂Sb₂Te₅, the best-measured film, while one laboratory's films and two Te-rich glasses mostly read high. It followed the changes among bulk Ge–Ga–Se glasses, but among like tellurides it did worse than assuming none. Other temperatures are unchecked, and many such glasses soften or crystallise below 600 K.", "at_300_k_w_per_m_k": 0.15, "along_x_y_and_z_at_300_k_w_per_m_k": [0.16, 0.137, 0.153], "by_temperature_w_per_m_k": {"100 K": 0.141, "150 K": 0.146, "200 K": 0.148, "250 K": 0.149, "300 K": 0.15, "400 K": 0.15, "500 K": 0.151, "600 K": 0.151}}, "run_times": ["r²SCAN+rVV10 relaxation, perturbation theory and Allen–Feldman sums in our DFT code (100 atoms): 3,188 s on 16 vCPUs (AMD EPYC)."]}